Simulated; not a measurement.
{"formula": "MgSe", "space_group": "F-43m", "property": "point defect", "of": {"defect": "F on Se's site"}, "method": {"name": "HSE06 supercell at one k-point, with the atoms held where r²SCAN+rVV10 left them after a search in PBEsol, and corrected for its size", "program": "VASP 6.6.1, with our DFT code for the band gap and the permittivities, and pydefect 0.10.1 for the correction"}, "notes": ["Charges from +1 to −1 were calculated, in a supercell of 54 atoms whose images lie 12.6 Å apart. There, at one mean-value k-point, away from Γ, VASP relaxed eleven defect structures with PBEsol, and then, with r²SCAN+rVV10, the best at each charge that the defect held. A relaxation stops, often at its first step in the second functional, once it is predicted to gain under 4 meV more in the first or 8 meV in the second, and that gain is counted. One that runs out of steps may have up to 50 meV left. The size correction (after Kumagai and Oba) uses a static permittivity of 6.6.", "Only the nearest neighbours are listed, so longer bonds may be left out.", "The remaining notes are on the crystal's structure and ground state.", "The gap in r²SCAN+rVV10 is typically 20 to 30% too narrow, by our tests."], "caution": "Some of these results are doubtful; see the notes after them.", "structure": {"cell": {"a": 5.928}, "sites": [["Mg", "4a", 0, 0, 0], ["Se", "4c", 0.25, 0.25, 0.25]], "relaxed_in": "r²SCAN+rVV10", "starting_structure": "a calculated one from the Open Quantum Materials Database"}, "values": {"host_band_gap_eV": 3.67, "stable_charges": null, "transition_levels": [{"charges": "+1/-1", "above_valence_band_eV": null, "below_conduction_band_eV": null}]}, "ground_state": {"method": "r²SCAN+rVV10", "program": "our DFT code", "energy_above_hull_meV_per_atom": 24, "magnetic_order": "none"}, "notes_on_the_results": {"notes": ["VASP then ran HSE06 on two of the defect's structures and on the perfect cell, with the atoms held. Those are the states that were stable in r²SCAN or might become so, and the hybrid hasn't tested any other charge. The valence-band top is the perfect cell's highest level, moved by r²SCAN's step from its k-point to the true top, and the gap of 3.7 eV is HSE06's by our DFT code.", "As the Fermi level rises through the gap, the defect's charge seems to go from +1 to −1. (+1/−1) isn't settled: at a charge of 0, the search for a trapped electron found only one that has at most a quarter of its orbital on any one atom, and whose depth this method can't give. Whatever that state's energy, the charges +1 and −1 cross 3.15 eV above the valence-band top and 0.51 eV below the conduction-band bottom, so the donor level is at least that deep. The charge of −1 may not be stable at all, since the state at a charge of 0 may lie lower.", "Counting from the valence-band top, the study from r²SCAN+rVV10's energies, in the same gap, has (+1/−1) unsettled at 3.09 eV. Not all of that study's levels are settled.", "At a charge of +1, it has 2 Mg at 1.95 Å, where Se had 4 Mg at 2.57 Å (of which 2 Mg are now 3.62 Å away), and lies 0.7 Å off the site. At a charge of −1, it has 2 Mg at 1.89 Å, where Se had 4 Mg at 2.57 Å (of which 2 Mg are now 3.51 to 3.54 Å away), and lies 1.8 Å off the site.", "HSE06 often makes so wide a gap too narrow, by a few tenths of an eV or, in the widest, by over 2 eV, so levels may lie further from one edge or both than is given, and one just inside the true gap may be missed.", "The remaining notes are on the crystal's structure and ground state.", "The crystal lies 24 meV per atom above another structure of this formula, a measured one (COD 9008673) in space group Fm-3m."], "on_the_method": {"known_error": "Twenty donors' levels were 0.13 eV from measured ones on average, but the eight deeper than 0.1 eV were 0.3 off and the worst 1.2."}}, "run_times": {"this_property": ["Our DFT code, r²SCAN single point, 2 runs (2 atoms): 3 s (9×9×9 k-mesh) and 4 s (6×6×6 k-mesh) on 4 vCPUs (AMD EPYC).", "Our DFT code, r²SCAN single point with band energies, 2 runs (2 atoms, 6×6×6 k-mesh): 3 s (bands at 45 k-points) and 5 s (bands at 2 k-points) on 4 vCPUs (AMD EPYC).", "Our DFT code, HSE06 single point with band energies (2 atoms, 5×5×5 k-mesh, bands at 2 k-points): 7 s on 16 vCPUs (AMD EPYC).", "Our DFT code, r²SCAN single point with band energies (2 atoms, 7×7×7 k-mesh, bands at 4 k-points): 3 s on 4 vCPUs (Intel Xeon 6975P-C).", "Our DFT code, r²SCAN DFPT Γ-point phonons, permittivity and Born charges with their ground state (2 atoms, 6×6×6 k-mesh, further k-points of its own for the field's response): 8 s on 4 vCPUs (Intel Xeon Platinum 8488C).", "pydefect, finite-size charge corrections, 15 runs: 2 to 3 s each on 4 vCPUs (AMD EPYC), summing to 35 s.", "Its runs, timed or not, include those on the perfect crystal, and the semilocal search for the defect's structures."]}}